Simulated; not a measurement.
{"formula": "Na3AuO2", "space_group": "P4_2/mnm", "property": "dielectric response", "method": {"name": "r²SCAN perturbation theory, at 0 K", "program": "dft", "known_error": "In our tests against measurements, in r²SCAN, electronic permittivities under 5, in transition metals' compounds, were typically 10% off (4 crystals), and static ones under 20 were 4% off (85, mostly measured at room temperature)."}, "notes": ["The indices and the reflectance, at normal incidence, hold well below the gap and above the vibrations, and the polarisability is by Clausius and Mossotti's relation. A single permittivity is a mean over directions, and the single index and the reflectance follow from the mean electronic permittivity. The principal indices are listed lowest first, and the birefringence is their spread.", "Tensors have x along a and y in the plane of a and b, and a Born tensor is that of the atom at its site's listed position, with a row for each direction of the field. An element's sites are numbered in the structure's order.", "The listed frequencies are harmonic, at Γ and transverse, with each degenerate set given once. Stability away from Γ wasn't calculated.", "The values leave out spin–orbit coupling.", "The remaining notes are on the crystal's structure and ground state.", "In our tests on compounds of Rh, Ir, Pd, Pt or Au with oxygen or a halogen, the gap in r²SCAN was typically 30 to 50% narrower than HSE06's, which may itself be too wide."], "values": {"static_permittivity": 7.08, "electronic_permittivity": 3.16, "ionic_permittivity": 3.91, "refractive_index": 1.78, "principal_refractive_indices": [1.719, 1.806, 1.806], "birefringence": 0.087, "reflectance_below_the_gap": 0.078, "electronic_polarisability_Å3_per_formula_unit": 10.6, "static_permittivity_tensor": [[7.28, 0, 0], [0, 7.28, 0], [0, 0, 6.66]], "electronic_permittivity_tensor": [[3.26, 0, 0], [0, 3.26, 0], [0, 0, 2.96]], "born_charges_e": [{"site": "Na1", "mean": 1.07, "tensor": [[1.14, 0, 0], [0, 1.14, 0], [0, 0, 0.94]]}, {"site": "Na2", "mean": 1.05, "tensor": [[0.93, 0.09, 0], [-0.07, 1.15, 0], [0, 0, 1.06]]}, {"site": "Au", "mean": 0.02, "tensor": [[0.58, 1.7, 0], [1.7, 0.58, 0], [0, 0, -1.1]]}, {"site": "O", "mean": -1.59, "tensor": [[-2.01, -0.91, 0], [-0.81, -1.8, 0], [0, 0, -0.97]]}], "infrared_active_frequencies_cm-1": [68, 93, 104, 143, 143, 150, 182, 196, 253, 336, 355, 400, 549, 600], "permittivity_that_each_adds": [0.24, 0.98, 0.38, 1.07, 0.01, 0.05, 0.01, 0.03, 0.18, 0.0, 0.25, 0.29, 0.42, 0.02], "other_optical_frequencies_cm-1": [58, 63, 64, 67, 68, 73, 76, 79, 88, 104, 115, 144, 149, 158, 166, 178, 191, 196, 204, 222, 228, 230, 239, 240, 242, 328, 335, 344, 356, 359, 361, 368, 378, 378, 536, 599, 603, 609], "highest_polar_longitudinal_frequency_cm-1": 619}, "structure": {"cell": {"a": 9.655, "c": 4.566}, "sites": [["Na", "4f", 0.1561, 0.1561, 0], ["Na", "8i", 0.1507, 0.4857, 0], ["Au", "4g", 0.1672, 0.8328, 0], ["O", "8i", 0.0167, 0.6898, 0]], "relaxed_in": "r²SCAN", "starting_structure": "a calculated one from the Materials Project"}, "ground_state": {"method": "r²SCAN", "program": "dft", "energy_above_hull_meV_per_atom": 0, "magnetic_order": "none"}, "notes_on_the_results": {"notes": ["Of the 3.91 that the ions add to the mean permittivity, 1.07 comes from the vibration at 143 cm⁻¹ (kinetic energy 66% Na, 24% Au and 10% O), 0.98 from that at 93 cm⁻¹ (82% Na and 17% Au) and 0.42 from that at 549 cm⁻¹ (90% O and 10% Au). The lowest vibration that adds 0.1 or more is at 68 cm⁻¹ (81% Au and 15% Na), and adds 0.24. The polar vibrations' mean frequency, weighted by what each adds and taken over inverse squares, is 122 cm⁻¹.", "The lowest optical vibration's kinetic energy is 93% Au, and the highest one's 90% O.", "The structure's symmetry forbids piezoelectricity."]}, "run_times": {"this_property": ["r²SCAN DFPT Γ-point phonons, permittivity and Born charges with their ground state (24 atoms, 32 k-points, further k-points of its own for the field's response): 72 s on 16 vCPUs (AMD EPYC)."]}}